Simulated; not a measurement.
{"formula": "NaSi3BO8", "space_group": "P-1", "property": "Seebeck coefficient against doping and temperature", "of": {"carriers": "holes"}, "method": {"name": "Boltzmann equation at a constant relaxation time, on HSE06's bands with spin–orbit coupling, as our own script fitted them to its levels and r²SCAN's", "program": "The DFT code and BoltzTraP2 26.3.1", "known_error": "In our only tests with gaps over 1 eV in r²SCAN, on three oxides and TiCoSb, whose gaps reach 2.2 eV, it fell short of all 14 measured coefficients, typically by a third."}, "notes": ["BoltzTraP2 interpolated the bands from 209 k-points that symmetry leaves distinct, and misses further points near the edges by about 1 meV.", "Each mass is that of one parabolic band with as many holes and the same conductivity or Seebeck coefficient.", "The values without an axis are for grains of all orientations side by side. In so low a symmetry the axes are the conductivity's principal ones, which are found anew at each doping and temperature.", "While one sign of carrier conducts, the coefficient depends on how the relaxation time changes with energy, and not on its length. The second set of values has scattering in proportion to the density of states, which in doped crystals missed measurements by more, nearly always falling short, and sometimes had the wrong sign.", "Doping only moves the Fermi level in the static crystal's bands, which is crude at 10²¹ per cm³. Phonon drag and polarons are left out, and whether the crystal can be so doped or so heated isn't calculated.", "The remaining notes are on the crystal's structure and ground state.", "The gap in r²SCAN is typically 20 to 30% too narrow, by our tests."], "caution": "Some of these results are doubtful; see the notes after them.", "structure": {"cell": {"a": 6.818, "b": 7.194, "c": 7.441, "alpha": 115.37, "beta": 100.68, "gamma": 107.03}, "sites": [["Na", "2i", 0.1322, 0.2629, 0.2483], ["Si", "2i", 0.2096, 0.8161, 0.1964], ["Si", "2i", 0.3192, 0.8028, 0.6009], ["Si", "2i", 0.3541, 0.5471, 0.8192], ["B", "2i", 0.2216, 0.173, 0.8523], ["O", "2i", 0.0035, 0.143, 0.8722], ["O", "2i", 0.2035, 0.7085, 0.3491], ["O", "2i", 0.2119, 0.9427, 0.7492], ["O", "2i", 0.2349, 0.6506, 0.982], ["O", "2i", 0.2721, 0.2801, 0.7303], ["O", "2i", 0.2748, 0.571, 0.6101], ["O", "2i", 0.3827, 0.3103, 0.0735], ["O", "2i", 0.4181, 0.0619, 0.3256]], "relaxed_in": "r²SCAN", "starting_structure": "a measured one from the Crystallography Open Database"}, "values": {"net_doping_per_cm3": [1e+18, 1e+19, 1e+20, 1e+21], "seebeck_coefficient_microvolt_per_K": {"300 K": [742, 544, 345, 144], "600 K": [800, 602, 404, 207], "900 K": [843, 645, 447, 251]}, "seebeck_coefficient_with_scattering_by_density_of_states_microvolt_per_K": {"300 K": [709, 510, 313, 123], "600 K": [817, 619, 422, 236], "900 K": [883, 685, 487, 295]}, "seebeck_coefficient_by_axis_microvolt_per_K": {"best conducting": {"300 K": [750, 552, 353, 151], "600 K": [788, 589, 391, 190], "900 K": [828, 630, 432, 240]}, "second": {"300 K": [733, 534, 335, 132], "600 K": [810, 612, 414, 223], "900 K": [863, 665, 467, 270]}, "third": {"300 K": [730, 532, 333, 135], "600 K": [829, 631, 433, 238], "900 K": [854, 656, 457, 254]}}, "conductivity_over_relaxation_time_1e18_per_ohm_m_s": {"300 K": [0.0016, 0.016, 0.15, 1.3], "600 K": [0.00094, 0.0094, 0.093, 0.84], "900 K": [0.00078, 0.0078, 0.078, 0.74]}, "conductivity_over_relaxation_time_by_axis_1e18_per_ohm_m_s": {"best conducting": {"300 K": [0.0027, 0.027, 0.27, 2.3], "600 K": [0.0016, 0.016, 0.16, 1.4], "900 K": [0.0012, 0.012, 0.12, 1.2]}, "second": {"300 K": [0.0014, 0.014, 0.13, 1.1], "600 K": [0.0008, 0.0079, 0.079, 0.71], "900 K": [0.00072, 0.0072, 0.071, 0.69]}, "third": {"300 K": [0.00066, 0.0065, 0.064, 0.5], "600 K": [0.00043, 0.0043, 0.042, 0.38], "900 K": [0.00039, 0.0039, 0.039, 0.37]}}, "fermi_level_below_the_valence_band_top_eV": {"300 K": [-0.18, -0.12, -0.06, 0.01], "600 K": [-0.4, -0.28, -0.16, -0.04], "900 K": [-0.64, -0.46, -0.28, -0.09]}, "conductivity_mass_in_electron_masses": {"300 K": [18, 18, 18, 22], "600 K": [30, 30, 30, 33], "900 K": [36, 36, 36, 38]}, "seebeck_mass_in_electron_masses": {"300 K": [6.9, 6.9, 6.8, 5.7], "600 K": [5.4, 5.4, 5.4, 5.1], "900 K": [5.0, 5.0, 5.0, 4.9]}, "highest_power_factor_over_relaxation_time_1e10_W_per_m_K2_s": {"300 K": 3.0, "600 K": 3.6, "900 K": 4.7}, "doping_at_that_power_factor_per_cm3": {"300 K": 6e+20, "600 K": 1e+21, "900 K": 1e+21}, "seebeck_coefficient_at_that_power_factor_microvolt_per_K": {"300 K": 195, "600 K": 207, "900 K": 251}, "gap_of_these_bands_eV": 7.17}, "ground_state": {"method": "r²SCAN", "program": "dft", "energy_above_hull_meV_per_atom": 0, "magnetic_order": "none"}, "notes_on_the_results": {"notes": ["The holes are so heavy that they may hop rather than move in bands, which the calculation assumes.", "The bands are r²SCAN's, corrected by a fit to HSE06's own levels at 40 k-points. Near the edges the fit misses a point that is left out of it by about 1 meV, on average.", "The bands have a gap of 7.17 eV, against a gap of 6.00 eV in r²SCAN with spin–orbit coupling.", "Within 0.3 eV of their top, the valence bands have maxima at the zone-boundary point k = (0.5, −0.5, 0) (one valley) and at the zone-boundary point k = (0.5, 0, 0) (one valley, 0.14 eV lower). Here k is in the reciprocal axes of the conventional cell. Valleys with a barrier of under 15 meV between them count as one.", "The highest power factor is sought among the dopings of 10¹⁷ to 10²¹ per cm³ that give the coefficient the carriers' own sign, and leave the Fermi level within 0.5 eV of the gap. At 600 and 900 K it is still rising at one of those limits."]}, "run_times": {"this_property": ["r²SCAN+SOC single point with band energies, 5 runs (26 atoms, 36 k-points): from 22 s (bands at 10 k-points) to 49 s (bands at 76 k-points) on 16 vCPUs (AMD EPYC), summing to 3.1 min.", "Gaussian-process model of a hybrid's correction to the bands, 3 runs: 2 s each on 4 vCPUs (AMD EPYC), summing to 6 s.", "HSE06+SOC single point with band energies, 3 runs (26 atoms, 18 k-points, light settings): from 1.9 min (bands at 9 k-points) to 2.0 min (bands at 12 k-points) on 16 vCPUs (AMD EPYC), summing to 5.8 min.", "BoltzTraP2, band interpolation and Boltzmann transport (26 atoms, 10 bands, 209 irreducible k-points): 6 s on 4 vCPUs (AMD EPYC).", "BoltzTraP2, band interpolation and search for valleys (26 atoms, 10 bands, 209 irreducible k-points): 3 s on 4 vCPUs (AMD EPYC).", "Together these used 2.4 vCPU-hours."]}}